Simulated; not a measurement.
{"series": "Al0.67Sc0.33N with n P on anion sites, in a cell of 48 formula units, stress-free", "what_changes": "the number n", "about": "These values are gathered from the members' own records, and the series may have further members that aren't given here. A pair of members is compared in the methods that have both. The methods disagree on it if two put it in opposite orders, each by more than any stated margin, and it's otherwise too close to tell if one is within that margin. Signs are counted likewise. A percentage is null where the mean size is within the margin. Agreement between methods doesn't show that they're right.", "quantities": [{"quantity": "the rock salt phase's energy over the wurtzite phase's, in meV per formula unit", "methods_and_checks": ["DFT, from structures that the learned potential PET-MAD proposed. Each semilocal functional has its own relaxations, and any other method is a single point on those of r²SCAN+rVV10. Rock salt's cations are always quasi-random. The nearest checks against measurements follow, for r²SCAN+rVV10. The dopant's share past which rock salt is lower than wurtzite, against where it first appears in films: 33% off on 4 values (mark 25%). This missed our marks. It's 49% against 35 to 40% in AlScN, 37% against 58% in ZnMgO, and 19% against 30% in AlCrN."], "members": [{"member": "n = 0 (Al32Sc16N48)", "r²SCAN+rVV10": 101.9, "r²SCAN": 147.4, "PBEsol": 26.4, "LDA": 3.3, "HSE06": 109.0}, {"member": "n = 1 (Al32Sc16PN47)", "r²SCAN+rVV10": 150.5, "r²SCAN": 194.7, "PBEsol": 71.6, "LDA": 50.7, "HSE06": 158.7}, {"member": "n = 2 (Al32Sc16P2N46)", "r²SCAN+rVV10": 179.9, "r²SCAN": 223.5, "PBEsol": 98.3, "LDA": 79.1, "HSE06": 187.9}, {"member": "n = 4 (Al32Sc16P4N44)", "r²SCAN+rVV10": 218.5, "r²SCAN": 259.4, "PBEsol": 132.6, "LDA": 115.8, "HSE06": 226.4}], "agreement": {"margin": 2.0, "all methods": {"on_each_member's_sign": {"agree": 4, "disagree": 0}, "on_each_pair's_order": {"agree": 6, "disagree": 0}}, "r²SCAN against r²SCAN+rVV10": {"on_each_member's_sign": {"agree": 4, "disagree": 0}, "on_each_pair's_order": {"agree": 6, "disagree": 0}, "mean_difference": 43.5, "mean_absolute_difference_as_percent_of_the_mean_size": 26.8, "mean_absolute_difference_in_changes_between_members_as_percent_of_their_mean_size": 3.8}, "PBEsol against r²SCAN+rVV10": {"on_each_member's_sign": {"agree": 4, "disagree": 0}, "on_each_pair's_order": {"agree": 6, "disagree": 0}, "mean_difference": -80.5, "mean_absolute_difference_as_percent_of_the_mean_size": 49.5, "mean_absolute_difference_in_changes_between_members_as_percent_of_their_mean_size": 8.9}, "LDA against r²SCAN+rVV10": {"on_each_member's_sign": {"agree": 4, "disagree": 0}, "on_each_pair's_order": {"agree": 6, "disagree": 0}, "mean_difference": -100.0, "mean_absolute_difference_as_percent_of_the_mean_size": 61.8, "mean_absolute_difference_in_changes_between_members_as_percent_of_their_mean_size": 3.5}, "HSE06 against r²SCAN+rVV10": {"on_each_member's_sign": {"agree": 4, "disagree": 0}, "on_each_pair's_order": {"agree": 6, "disagree": 0}, "mean_difference": 7.8, "mean_absolute_difference_as_percent_of_the_mean_size": 4.8, "mean_absolute_difference_in_changes_between_members_as_percent_of_their_mean_size": 0.9}}}, {"quantity": "the wurtzite phase's gap, in eV", "methods_and_checks": ["DFT, from structures that the learned potential PET-MAD proposed. Each semilocal functional has its own relaxations, and any other method is a single point on those of r²SCAN+rVV10. The gap counts a defect's level. The nearest checks against measurements follow. The HSE06 gap, against AlScN, AlBN, AlYN and ZnMgO films: 12% off on 13 values (mark 10%); the changes are 39% off; 7 of 8 go the right way. This missed our marks."], "members": [{"member": "n = 0 (Al32Sc16N48)", "r²SCAN+rVV10": 3.7, "r²SCAN": 3.75, "PBEsol": 3.19, "LDA": 3.14, "HSE06": 4.58}, {"member": "n = 1 (Al32Sc16PN47)", "r²SCAN+rVV10": 3.08, "r²SCAN": 3.11, "PBEsol": 2.62, "LDA": 2.55, "HSE06": 3.85}, {"member": "n = 2 (Al32Sc16P2N46)", "r²SCAN+rVV10": 2.64, "r²SCAN": 2.67, "PBEsol": 2.21, "LDA": 2.11, "HSE06": 3.35}, {"member": "n = 4 (Al32Sc16P4N44)", "r²SCAN+rVV10": 2.25, "r²SCAN": 2.28, "PBEsol": 1.86, "LDA": 1.78, "HSE06": 2.9}], "agreement": {"margin": 0.03, "all methods": {"on_each_member's_sign": {"agree": 4, "disagree": 0}, "on_each_pair's_order": {"agree": 6, "disagree": 0}}, "r²SCAN against r²SCAN+rVV10": {"on_each_member's_sign": {"agree": 4, "disagree": 0}, "on_each_pair's_order": {"agree": 6, "disagree": 0}, "mean_difference": 0.035, "mean_absolute_difference_as_percent_of_the_mean_size": 1.2, "mean_absolute_difference_in_changes_between_members_as_percent_of_their_mean_size": 1.3}, "PBEsol against r²SCAN+rVV10": {"on_each_member's_sign": {"agree": 4, "disagree": 0}, "on_each_pair's_order": {"agree": 6, "disagree": 0}, "mean_difference": -0.448, "mean_absolute_difference_as_percent_of_the_mean_size": 15.3, "mean_absolute_difference_in_changes_between_members_as_percent_of_their_mean_size": 8.1}, "LDA against r²SCAN+rVV10": {"on_each_member's_sign": {"agree": 4, "disagree": 0}, "on_each_pair's_order": {"agree": 6, "disagree": 0}, "mean_difference": -0.523, "mean_absolute_difference_as_percent_of_the_mean_size": 17.9, "mean_absolute_difference_in_changes_between_members_as_percent_of_their_mean_size": 5.6}, "HSE06 against r²SCAN+rVV10": {"on_each_member's_sign": {"agree": 4, "disagree": 0}, "on_each_pair's_order": {"agree": 6, "disagree": 0}, "mean_difference": 0.752, "mean_absolute_difference_as_percent_of_the_mean_size": 25.8, "mean_absolute_difference_in_changes_between_members_as_percent_of_their_mean_size": 15.7}}}, {"quantity": "the barrier to uniform reversal by the layered hexagonal structure, in meV per formula unit", "methods_and_checks": ["DFT, from structures that the learned potential PET-MAD proposed. Each semilocal functional has its own relaxations, and any other method is a single point on those of r²SCAN+rVV10. A barrier is its top over the starting state, so it leaves out the larger climb from any lower structure on the way. Barriers have no measured values. The nearest checks against measurements follow, for r²SCAN+rVV10. The steepest slope of a uniform reversal's energy against its polarisation, in stress-free cells, against alloy films' coercive fields: 4.0 times as large on 9 values (mark 50%). This missed our marks. In clamped AlScN it's 6 times. Films switch by nuclei and moving walls. That slope's relative changes, against those of coercive fields: the changes are 39% off; 12 of 14 go the right way. This met our marks."], "members": [{"member": "n = 0 (Al32Sc16N48)", "r²SCAN+rVV10": 81.8, "r²SCAN": 91.2, "PBEsol": 52.7, "LDA": 46.0, "HSE06": 80.3}, {"member": "n = 1 (Al32Sc16PN47)", "r²SCAN+rVV10": 116.7, "r²SCAN": 126.2, "PBEsol": 82.0, "LDA": 75.5, "HSE06": 115.8}, {"member": "n = 2 (Al32Sc16P2N46)", "r²SCAN+rVV10": 152.3, "r²SCAN": 161.8, "PBEsol": 116.9, "LDA": 110.7, "HSE06": 152.4}, {"member": "n = 4 (Al32Sc16P4N44)", "r²SCAN+rVV10": 191.8, "r²SCAN": 201.4, "PBEsol": 146.8, "LDA": 140.3, "HSE06": 193.2}], "agreement": {"margin": 2.0, "all methods": {"on_each_member's_sign": {"agree": 4, "disagree": 0}, "on_each_pair's_order": {"agree": 6, "disagree": 0}}, "r²SCAN against r²SCAN+rVV10": {"on_each_member's_sign": {"agree": 4, "disagree": 0}, "on_each_pair's_order": {"agree": 6, "disagree": 0}, "mean_difference": 9.5, "mean_absolute_difference_as_percent_of_the_mean_size": 7.0, "mean_absolute_difference_in_changes_between_members_as_percent_of_their_mean_size": 0.2}, "PBEsol against r²SCAN+rVV10": {"on_each_member's_sign": {"agree": 4, "disagree": 0}, "on_each_pair's_order": {"agree": 6, "disagree": 0}, "mean_difference": -36.0, "mean_absolute_difference_as_percent_of_the_mean_size": 26.6, "mean_absolute_difference_in_changes_between_members_as_percent_of_their_mean_size": 13.2}, "LDA against r²SCAN+rVV10": {"on_each_member's_sign": {"agree": 4, "disagree": 0}, "on_each_pair's_order": {"agree": 6, "disagree": 0}, "mean_difference": -42.5, "mean_absolute_difference_as_percent_of_the_mean_size": 31.3, "mean_absolute_difference_in_changes_between_members_as_percent_of_their_mean_size": 13.0}, "HSE06 against r²SCAN+rVV10": {"on_each_member's_sign": {"agree": 4, "disagree": 0}, "on_each_pair's_order": {"agree": 6, "disagree": 0}, "mean_difference": -0.225, "mean_absolute_difference_as_percent_of_the_mean_size": 0.7, "mean_absolute_difference_in_changes_between_members_as_percent_of_their_mean_size": 2.7}}}, {"quantity": "the barrier on the lowest free path found, in meV per formula unit", "methods_and_checks": ["DFT, from structures that the learned potential PET-MAD proposed. Each semilocal functional has its own relaxations, and any other method is a single point on those of r²SCAN+rVV10. A barrier is its top over the starting state, so it leaves out the larger climb from any lower structure on the way. On a free path the rows of atoms needn't reverse in step, so its barrier depends on the cell's size. The main method is r²SCAN+rVV10. The other methods have only the saddle that is highest in the main one. Barriers have no measured values. The nearest checks against measurements follow, for r²SCAN+rVV10. The steepest slope of a uniform reversal's energy against its polarisation, in stress-free cells, against alloy films' coercive fields: 4.0 times as large on 9 values (mark 50%). This missed our marks. In clamped AlScN it's 6 times. Films switch by nuclei and moving walls. That slope's relative changes, against those of coercive fields: the changes are 39% off; 12 of 14 go the right way. This met our marks."], "members": [{"member": "n = 0 (Al32Sc16N48)", "r²SCAN+rVV10": 60.0, "r²SCAN": 58.1, "PBEsol": 56.9, "HSE06": 56.9}, {"member": "n = 1 (Al32Sc16PN47)", "r²SCAN+rVV10": 57.8, "r²SCAN": 56.2, "PBEsol": 55.2, "LDA": 55.6, "HSE06": 55.3}, {"member": "n = 2 (Al32Sc16P2N46)", "r²SCAN+rVV10": 62.6, "r²SCAN": 58.6, "PBEsol": 62.7, "LDA": 66.3, "HSE06": 57.2}, {"member": "n = 4 (Al32Sc16P4N44)", "r²SCAN+rVV10": 57.0, "r²SCAN": 54.7, "PBEsol": 56.0, "LDA": 57.4, "HSE06": 54.3}]}, {"quantity": "the polarisation that reverses by the layered hexagonal structure, in μC/cm²", "methods_and_checks": ["DFT, from structures that the learned potential PET-MAD proposed. Each semilocal functional has its own relaxations, and any other method is a single point on those of r²SCAN+rVV10. The nearest checks against measurements follow, for r²SCAN+rVV10. The polarisation, against the remanent one of AlScN, AlBN, AlYN, AlGdN, GaScN and ZnMgO films: 7% off on 15 values (mark 10%); the changes are 37% off; 6 of 6 go the right way. This met our marks."], "members": [{"member": "n = 0 (Al32Sc16N48)", "r²SCAN+rVV10": 110.5, "r²SCAN": 111.3, "PBEsol": 108.4, "LDA": 108.6}, {"member": "n = 1 (Al32Sc16PN47)", "r²SCAN+rVV10": 106.9, "r²SCAN": 107.7, "PBEsol": 105.0, "LDA": 105.4}, {"member": "n = 2 (Al32Sc16P2N46)", "r²SCAN+rVV10": 109.2, "r²SCAN": 109.5, "PBEsol": 108.0, "LDA": 108.9}, {"member": "n = 4 (Al32Sc16P4N44)", "r²SCAN+rVV10": 105.0, "r²SCAN": 105.2, "PBEsol": 103.8, "LDA": 105.0}], "agreement": {"margin": 0.3, "all methods": {"on_each_member's_sign": {"agree": 4, "disagree": 0}, "on_each_pair's_order": {"agree": 5, "disagree": 0, "too_close_to_tell": 1}}, "r²SCAN against r²SCAN+rVV10": {"on_each_member's_sign": {"agree": 4, "disagree": 0}, "on_each_pair's_order": {"agree": 6, "disagree": 0}, "mean_difference": 0.525, "mean_absolute_difference_as_percent_of_the_mean_size": 0.5, "mean_absolute_difference_in_changes_between_members_as_percent_of_their_mean_size": 12.2}, "PBEsol against r²SCAN+rVV10": {"on_each_member's_sign": {"agree": 4, "disagree": 0}, "on_each_pair's_order": {"agree": 6, "disagree": 0}, "mean_difference": -1.6, "mean_absolute_difference_as_percent_of_the_mean_size": 1.5, "mean_absolute_difference_in_changes_between_members_as_percent_of_their_mean_size": 18.1}, "LDA against r²SCAN+rVV10": {"on_each_member's_sign": {"agree": 4, "disagree": 0}, "on_each_pair's_order": {"agree": 5, "disagree": 0, "too_close_to_tell": 1}, "mean_difference": -0.925, "mean_absolute_difference_as_percent_of_the_mean_size": 0.9, "mean_absolute_difference_in_changes_between_members_as_percent_of_their_mean_size": 36.7}}}]}